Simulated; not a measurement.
{"step": "RuO(cod)* → RuO* + cod*", "abbreviations": {"cod": "1,5-cyclooctadiene, C8H12"}, "face": "Ru(0001)", "about": "Part of a network of reactions for the thermal atomic layer deposition of Ru on itself. The slab was cut from the crystal at rev-vdW-DF2's lattice (a = 2.711, c = 4.276 Å), and is 6.4 Å thick, with its lowest 50% of atoms held. In rev-vdW-DF2's tests of this slab with Cl, CO and an adatom, a finer k-mesh than the energies' moved an energy of adsorption by up to 0.01 eV (0.5%), a wider cell (where the site was the same) by 0.01 eV (0.6%), and more held layers by 0.07 eV (3.3%), where the percentages are of those energies' mean size.", "method": "Plane-wave PAW DFT in our DFT code. rev-vdW-DF2 made the structures and vibrations, from starts that learned potentials proposed, and r²SCAN+rVV10, optB88-vdW and RPBE are single points on those structures. optB88-vdW is close kin to rev-vdW-DF2, so their agreement shows little, and RPBE has no dispersion, so it binds large fragments too weakly. A star marks what is adsorbed. Each fragment is alone in its cell on a clean face, where a film that grows is crowded and rough. Energies are electronic, with no zero-point energy unless they say so. The slab is Ru100, with its lowest 50 atoms held, in a cell of 1.59 nm² by 25 Å, with a dipole correction. Its k-mesh is 2×2 shifted for structures and 3×3 shifted for energies, which are extrapolated from a Gaussian smearing of 0.2 eV. Each energy had a search for lower electronic states. rev-vdW-DF2's also tested for a magnet, and the other methods have spin only where it found one. Wavenumbers are with the slab held still, so by the reduced mass the stretch of a bond to one of its atoms is too low, by up to about half where that atom is much the lighter. Reactants and products are each at their lowest found, and apart, from runs that aren't among those timed here. Atoms count as bonded within 1.22 times the sum of their covalent radii plus 0.1 Å, and hollows of different stacking aren't told apart.", "search": "The learned potential PET-MAD began 64 scans, and refined the lowest, which it also tried at 24 other places. Another learned potential climbed from 32 copies of the lowest tops. DFT tried 2 of the lowest paths, and a lower one may exist. Moves between sites and conformers are taken to be faster than the step. One calculator jumped between all these structures, which is the likely cause of any warning on its trajectory's energy.", "known_errors": ["Against 15 barriers of small molecules on Ru, Rh, Ir and NiAl, derived from measurements (three are those of functionals that match molecular beams, one of them RPBE), the mean absolute error was 0.41 eV (46% of the mean size) in rev-vdW-DF2, 0.50 (55%) in r²SCAN+rVV10, 0.35 (39%) in optB88-vdW and 0.16 (18%) in RPBE. On average rev-vdW-DF2 put the 7 from the gas 0.56 eV (77%) too low, the 5 splittings on the surface 0.29 eV (31%) too low and the 3 recombinations 0.28 eV (22%) too high. In rev-vdW-DF2, 29 differences between them of over 0.2 eV (0.87 on average) were 58% off, and 86% had the right sign. So rev-vdW-DF2 missed our pass mark (0.2 eV and 25%, with differences under 50% off and 85% right in sign). RPBE met it. Trends between faces are barely tested. No measured case had a halogen, a precursor or a large ligand, or was on Mo or a silicide.", "In all 26 whole reactions that were checked against tabulated enthalpies (of metal halides, carbonyls and RuO₄), all four methods put the way from the gaseous precursor to the film too far uphill, by a mean 1.6 to 1.9 eV a molecule (47% to 57% of the mean size). Their spread doesn't show this error, and how it's shared among the steps is unknown.", "A random 162 steps were searched again on PET-MAD alone, about three times as hard and from another seed. In rev-vdW-DF2 its top was over 0.1 eV lower (about 14% of a typical barrier) in 24, and that much higher in 11. Only 10 of the lower ones were converged saddles that lead to the products, and those were at most 0.5 eV lower.", "As a test of the program alone, VASP made r²SCAN+rVV10 single points on the same structures for 1099 steps of smaller fragments without spin. Its barriers differed from our DFT code's by a mean 0.004 eV (0.6% of their mean size), and by at most 0.03."], "outcome": "The top is a saddle that was converged on DFT's forces, with a negative curvature along its mode. DFT relaxations from its two sides gave the structures before and after it. Those could stop at 0.05 eV/Å, so either may be a shelf and no true minimum. It's the highest point of a path of several stages, not all of which DFT followed.", "top_above_the_reactants_eV": {"rev-vdW-DF2": 1.38, "r²SCAN+rVV10": 1.42, "optB88-vdW": 1.56, "RPBE": 1.92, "range": "0.54 eV, 34% of their mean size (0.18 eV without RPBE)"}, "reaction_energy_eV": {"rev-vdW-DF2": 0.22, "r²SCAN+rVV10": 0.17, "optB88-vdW": 0.52, "RPBE": 0.69, "range": "0.52 eV, 130% of their mean size (0.35 eV without RPBE)", "signs": "agree"}, "rates": {"about": "By transition-state theory, at kT/h over the highest in free energy of the top and the two sides, with no tunnelling, diffusion or count of equivalent paths. Where two fragments meet, a constant is per site, and is to be multiplied by both coverages. The adsorbate's atoms vibrate harmonically on a rigid slab, with imaginary modes and those under 50 cm⁻¹ raised to that, which understates the entropy of what is loosely bound.", "°C": [200, 300, 400], "forward": {"rev-vdW-DF2_zero_point_change_to_the_top_eV": -0.12, "rev-vdW-DF2_prefactor_over_the_top_at_300_°C_per_s": "5.0e+11", "log10_rate_constant_per_s": {"rev-vdW-DF2": [-1.8, 0.6, 2.2], "r²SCAN+rVV10": [-2.2, 0.2, 1.9], "optB88-vdW": [-3.7, -1.0, 0.9], "RPBE": [-7.5, -4.1, -1.8], "range": [5.7, 4.7, 4.0], "range_without_RPBE": [1.9, 1.6, 1.3]}}, "backward": {"rev-vdW-DF2_zero_point_change_to_the_top_eV": 0.04, "rev-vdW-DF2_prefactor_over_the_top_at_300_°C_per_s": "1.1e+12", "log10_rate_constant_per_s": {"rev-vdW-DF2": [-0.7, 1.5, 3.0], "r²SCAN+rVV10": [-1.7, 0.7, 2.4], "optB88-vdW": [0.5, 2.5, 4.0], "RPBE": [-1.4, 0.9, 2.6], "range": [2.2, 1.8, 1.6], "range_without_RPBE": [2.2, 1.8, 1.6]}}}, "in_rev-vdW-DF2": {"apart": {"RuO(cod)*": "Ru to 3 Ru; O to 3 Ru", "RuO*": "Ru to 3 Ru", "cod*": "C to 2 Ru (×4); H to 1 Ru (×4)"}, "along_the_path": {"before": {"eV_against_the_top_on_the_structures_mesh": -0.85, "parting_Ru1–C14_Å": 2.1, "bonded": "Ru to 4 Ru; C to 2 Ru (×2); H to 1 Ru (×3); C to 1 Ru; O to 1 Ru"}, "top": {"eV_against_the_top_on_the_structures_mesh": 0.0, "parting_Ru1–C14_Å": 2.79, "bonded": "Ru to 3 Ru; C to 2 Ru (×2); H to 1 Ru (×3); C to 1 Ru (×2)"}, "after": {"eV_against_the_top_on_the_structures_mesh": -0.99, "parting_Ru1–C14_Å": 3.91, "bonded": "Ru to 3 Ru; C to 2 Ru (×2); H to 1 Ru (×3); C to 1 Ru (×2)"}}, "at_the_top": {"bonds_to_the_slab_Å": {"Ru1–Ru(s)": [2.43, 2.48, 2.49], "C2–Ru(s)": [2.22, 2.34], "H3–Ru(s)": [1.8], "C4–Ru(s)": [2.14], "H11–Ru(s)": [1.92], "C12–Ru(s)": [2.18, 2.47], "H13–Ru(s)": [1.93], "C14–Ru(s)": [2.31]}, "own_bonds_Å": {"C2–H3": 1.2, "C2–C4": 1.5, "C4–C6": 1.52, "C6–C9": 1.54, "C9–H11": 1.16, "C9–C12": 1.52, "C12–H13": 1.16, "C12–C14": 1.44, "C14–C16": 1.51, "C2–C19": 1.54, "C16–C19": 1.53, "Ru1–O22": 1.7}, "bader_charge_e": -0.52, "bader_charges_e": {"Ru1": 0.61, "C2": -0.2, "C4": -0.14, "C6": 0.05, "C9": -0.01, "C12": -0.19, "C14": -0.12, "C16": 0.05, "C19": 0.05, "O22": -0.69}, "work_function_eV": {"clean": 5.29, "with_it": 4.79}, "d_band_centre_of_the_bonded_atoms_when_clean_eV": -1.46, "largest_move_of_a_slab_atom_Å": 0.61, "wavenumbers_cm-1": "51 69 99 109 134 151 176 180 205 231 246 284 317 333 341 396 465 504 539 627 660 744 766 796 829 834 871 883 894 922 956 974 1009 1028 1054 1097 1112 1118 1175 1179 1195 1216 1246 1275 1283 1295 1309 1323 1377 1415 1418 1449 1528 1547 1913 2260 2306 2861 2882 2898 2902 2926 2948 2965 2996 3005", "structure_Å": "Ru1 0.00 0.00 1.89; C2 -3.85 -0.47 2.02; H3 -4.32 0.61 1.78; C4 -5.03 -1.38 2.11; H5 -5.95 -0.84 2.44; C6 -4.89 -2.64 2.94; H7 -4.77 -2.36 4.01; H8 -5.85 -3.19 2.90; C9 -3.78 -3.63 2.55; H10 -3.59 -4.33 3.39; H11 -4.25 -4.41 1.83; C12 -2.45 -3.12 2.05; H13 -1.75 -4.03 1.89; C14 -1.71 -2.06 2.68; H15 -0.64 -2.26 2.74; C16 -2.28 -1.26 3.84; H17 -1.45 -0.87 4.45; H18 -2.87 -1.93 4.48; C19 -3.13 -0.10 3.32; H20 -3.87 0.22 4.08; H21 -2.47 0.76 3.12; O22 0.38 0.29 3.52; Ru(s) 0.18 -1.65 0.03; Ru(s) -1.29 0.91 0.05; Ru(s) 1.47 0.77 0.05; Ru(s) -2.52 -1.50 0.59; Ru(s) -3.96 0.74 0.02; Ru(s) -5.34 -1.60 0.00; Ru(s) -4.01 -3.94 -0.01; Ru(s) -1.29 -3.92 0.02"}}, "notes": ["Whatever has over nine atoms other than H is in a wider cell than the rest. Each energy is taken against its own cell's clean slab."], "doubts": ["Some of these results are doubtful; see the notes after them."], "notes_on_the_results": {"doubts": ["On a rigid slab the saddle has no imaginary mode, so its lowest one is left out of the rates."]}, "run_times": ["a search for a fragment's poses with the learned potential PET-MAD (122 atoms): 851 s on 16 vCPUs (Intel Xeon).", "a search for a step's saddles with the learned potential PET-MAD (122 atoms): 5,690 s on 16 vCPUs (Intel Xeon).", "rev-vdW-DF2 search for a saddle and its ends in our DFT code, with the learned potential PET-MAD choosing the steps, 2 runs (122 atoms): 1,677 to 2,148 s each on 16 vCPUs (AMD EPYC, Intel Xeon).", "rev-vdW-DF2 relaxation of a slab in our DFT code (100 atoms): 82 s on 16 vCPUs (AMD EPYC).", "rev-vdW-DF2 single point on a slab in our DFT code, with a search for lower electronic states, 3 runs (100 to 122 atoms): 47 to 3,092 s each on 16 vCPUs (AMD EPYC, Intel Xeon).", "r²SCAN+rVV10 single point on a slab in our DFT code, with a search for lower electronic states, 2 runs (100 to 122 atoms): 266 to 382 s each on 16 vCPUs (AMD EPYC).", "optB88-vdW single point on a slab in our DFT code, with a search for lower electronic states, 2 runs (100 to 122 atoms): 78 to 112 s each on 16 vCPUs (AMD EPYC).", "RPBE single point on a slab in our DFT code, with a search for lower electronic states, 2 runs (100 to 122 atoms): 54 to 84 s each on 16 vCPUs (AMD EPYC).", "searches for saddles and their ends with a learned potential, and not DFT (122 atoms): 38 s on one shared H100.", "rev-vdW-DF2 force constants of an adsorbate by finite differences in our DFT code, 4 runs (122 atoms): 1,224 to 2,798 s each on 16 vCPUs (AMD EPYC, Intel Xeon)."]}